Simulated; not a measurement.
{"formula": "YPd2Sn4", "space_group": "Pnma", "property": "Bader charges", "method": {"name": "r²SCAN, with Bader's analysis of the density", "program": "our DFT code", "known_error": "In our tests on over 100 crystals, our DFT code's and VASP's mean charges of an element differed by 0.01 e in the median, and by about 0.3 e at most, in perchlorates, where our DFT code's match a calculation with all the electrons."}, "notes": ["Sites are numbered by element in the order of the structure's list, and are given only where an element's atoms differ by 0.05 e or more.", "A Bader charge is not an oxidation state: in a salt it's usually smaller, and in an alloy it also counts how the atoms share the space.", "Our own script averages the atoms' charges, and gives any maximum of the density on a bond between two like atoms of a non-metal or metalloid to those atoms.", "Electrons between the atoms, as in an electride, count as an atom's unless the density has a maximum there.", "The values leave out spin–orbit coupling."], "values": {"mean_charges_e": {"Y": 1.64, "Pd": -0.9, "Sn": 0.04}, "charges_of_unlike_sites_e": {"Sn1": 0.35, "Sn2": -0.11, "Sn3": 0.01, "Sn4": -0.09}, "mean_basin_volumes_Å3": {"Y": 17.1, "Pd": 21.3, "Sn": 24.1}}, "structure": {"cell": {"a": 19.004, "b": 4.378, "c": 7.518}, "sites": [["Y", "4c", 0.1438, 0.25, 0.0363], ["Pd", "4c", 0.2153, 0.25, 0.5521], ["Pd", "4c", 0.4597, 0.25, 0.7438], ["Sn", "4c", 0.0654, 0.25, 0.4888], ["Sn", "4c", 0.3066, 0.25, 0.2576], ["Sn", "4c", 0.3181, 0.25, 0.8332], ["Sn", "4c", 0.4672, 0.25, 0.3731]], "relaxed_in": "r²SCAN", "starting_structure": "a calculated one from the Alexandria database"}, "ground_state": {"method": "r²SCAN", "program": "our DFT code", "energy_above_hull_meV_per_atom": 52, "magnetic_order": "none"}, "run_times": {"this_property": ["Our DFT code, r²SCAN single point with Bader charges (28 atoms, 140 k-points): 74 s on 16 vCPUs (Intel Xeon)."]}}